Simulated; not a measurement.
{"property": "core-level binding energies and their shifts (XPS)", "surface": "bare RuAl(110)", "species": "CF3COOH (trifluoroacetic acid), adsorbed whole. 1 of its C is bonded to 1 Ru of the surface; 1 of its O is bonded to 1 Al and 1 Ru of the surface; 1 of its O is bonded to 1 Ru of the surface.", "structure_from": "r²SCAN+rVV10 in our DFT code relaxed it, after a search with a learned potential. It's the lowest structure found in which the adsorbate stays whole, and its reactions, which may lead lower, weren't searched for. In that functional it lies at -1.41 eV from the clean slab and the free adsorbate.", "series": ["Core levels after adsorption of the carboxylic acids, RCOOH, on bare RuAl(110), changing the group R", "Core levels after adsorption of CF3COOH on bare silicides and aluminides, changing the compound"], "slab": "The slab was cut from the bulk crystal, with 4 atomic layers. The lowest 2 are held at the bulk's places. Here its cell has 32 Ru, 32 Al, 2 O, 2 C, 3 F and H in all, on 1.00 nm², which makes 1.00 of the added species per nm².", "definition": "A binding energy is the energy that takes one electron out of that atom's core shell, with the other electrons relaxed and the nuclei held, as in the main line of an X-ray photoelectron spectrum (XPS). It counts from the Fermi level. For a shift from a gas, the clean face's work function is added. A shift is this line less the other, so that a positive one is a higher binding energy. Its initial-state part is the change in the depth of the shell's Kohn–Sham level without a hole, and its final-state part is the rest, which is negative where the hole is better screened. Satellites, multiplets and vibrations are left out.", "method": "Plane-wave PAW DFT in VASP 6.6.1, in r²SCAN, RPBE and PBEsol, all on that one structure, with a cutoff of 450 eV, real-space projectors, Gaussian smearing of 0.15 eV, a Γ-centred 3×3 mesh, and the Coulomb kernel cut off across the vacuum. The PAW files are Ru, Al_GW, O, C, F and H. Each energy is the difference of two self-consistent total energies, with and without the hole (ΔSCF). The hole is spherical and has no spin, and the rest of the core is frozen. The runs have no spin. The electron goes to the Fermi level. Our own classical correction, for a charge and its mirror image with the calculated dipole, takes out the repulsion of the hole's periodic images. Charges are Bader's, from critic2, and count the hole's own. They're only a rough guide to a shift, since a hole makes its atom's basin swell, and the border between two atoms of one element moves easily. So a species' gain of Bader electrons overstates what the hole draws from the slab, most of all where its atom is bonded to the surface. A bond here is a distance within about 0.4 Å of the sum of two covalent radii.", "scale": "The calculation gives only differences, so each functional is made to match one measured line of each element, which no shift depends on: O 1s at 539.9 eV in H2O gas (as given by Ozaki et al., 2016); C 1s at 290.84 eV in CH4 gas (as given by Wang and Chong, 2025); F 1s at 694.31 eV in HF gas (as given by Beach, 1985); Ru 3d5/2 at 280 eV from the Fermi level in ruthenium (as given by the X-Ray Data Booklet); Al 2p3/2 at 72.7 eV from the Fermi level in aluminium (as given by Preobrajenski et al., 2021).", "known_errors": "Our lab check was on faces of metals, clean and with atoms or small molecules. r²SCAN missed 19 measured shifts of the substrate's own top atoms by 0.07 eV on average, or 20% of their mean size (RPBE by 0.06 eV and PBEsol by 0.06 eV), and by 0.1 at most, and had the right sign in 15 of the 15 of 0.2 eV or more. It missed 34 binding energies by 0.20 eV on average, or 0.05% (RPBE by 0.26 eV and PBEsol by 0.27 eV), and by 0.7 at most. In a change of those from one species or surface to another it missed by 0.29 eV, or 23% of the changes' mean size. That met our own marks. It had no case like this one, with such a species on this sort of substrate, so these values' errors may be larger. The scale of Ru and Al is set in a metallic crystal, and carries over to other materials less well. On such scales r²SCAN's binding energies of gases were off from measurements by -0.1 to +0.1 eV for Sn, -1.2 to -0.3 eV for Ti, -1.1 to -0.3 eV for Cr, +0.3 to +0.4 eV for Fe and +0.2 to +0.9 eV for Co (at most 0.3%), and no other element was tested. A distance between such a line and another element's has that error too, and shifts between like compounds should be surer. On the molecules by which we chose the PAW files, r²SCAN's shifts differed on average from those of all-electron PySCF, whose whole core relaxes, by 0.03 eV for O (2%; 8 molecules; 0.05 eV in the final-state part alone), 0.05 eV for C (1%; 10 molecules; 0.03 eV in the final-state part alone), 0.03 eV for F (3%; 8 molecules; 0.01 eV in the final-state part alone), 0.34 eV for Ru (5%; 3 molecules; 0.07 eV in the final-state part alone) and 0.15 eV for Al (6%; 6 molecules; 0.09 eV in the final-state part alone). In tests on Al, Cu or Ru, a line moved by 0.02 eV on average and 0.07 at most with the holes twice as far apart, at the same coverage (6 holes, in PBEsol); by 0.01 eV on average and 0.02 at most with a finer k-mesh (6 holes, in PBEsol); by 0.04 eV on average and 0.14 at most with a cutoff of 600 eV and exact projectors (6 holes, in r²SCAN). At the top of a tall species the holes' distance moved one by 0.11 eV. No thicker slab of a metal was tested. No shift of a surface species from a free molecule was checked against measurements, and such a one also has the error of the face's vacuum level. The lines are for this coverage, and include the field of the species in the other cells. In three PBEsol tests outside metals, a quarter of the coverage moved a line by 0.14 to 0.37 eV, or 14 to 27% of the species' change to the vacuum level. A line also depends on its structure: bonds 0.02 Å shorter moved one molecule's Hf 4f by 0.22 eV.", "substrate": {"about": "Its own lines are of a hole in a supercell of 128 atoms of the bulk crystal, at the slab's calculated lattice. The scales' crystals have lattices of their own, so even a pure metal's line can differ a little from the one that sets its scale.", "binding_energy_eV": {"Ru 3d5/2": {"r²SCAN": 278.67, "RPBE": 278.71, "PBEsol": 278.68}, "Al 2p3/2": {"r²SCAN": 71.62, "RPBE": 71.71, "PBEsol": 71.67}}, "clean_face's_work_function_eV": {"r²SCAN": 4.75, "RPBE": 4.58, "PBEsol": 4.8}, "work_function_with_the_species_in_r²SCAN_eV": 4.76}, "lines": [{"line": "O 1s", "atom": "O1", "which_is": "O in CF3COOH, bonded to C, and to Al and Ru of the surface", "atoms_like_it_with_itself": 1, "bond_lengths_ang": {"C": [1.36], "surface Al": [1.93], "surface Ru": [2.23]}, "height_over_the_clean_face's_outermost_heavy_atom_ang": 1.6, "binding_energy_eV": {"r²SCAN": 531.39, "RPBE": 531.38, "PBEsol": 531.56}, "shifts": [{"from": "free CF3COOH's O bonded to C", "eV": {"RPBE": -3.32, "PBEsol": -3.13}, "initial-state_part_in_r²SCAN_eV": 0.76, "final-state_part_in_r²SCAN_eV": -4.09}], "in_r²SCAN": {"bader_charge_without_and_with_the_hole_e": [-1.28, -0.81], "species'_gain_of_bader_electrons_with_the_hole": 0.59, "correction_for_the_hole's_images_already_included_eV": -0.01}}, {"line": "C 1s", "atom": "C2", "which_is": "C in CF3COOH, bonded to 2 O and C, and to Ru of the surface", "atoms_like_it_with_itself": 1, "bond_lengths_ang": {"O": [1.36, 1.43], "C": [1.52], "surface Ru": [2.05]}, "height_over_the_clean_face's_outermost_heavy_atom_ang": 2.0, "binding_energy_eV": {"r²SCAN": 286.96, "RPBE": 286.9, "PBEsol": 287.06}, "shifts": [{"from": "free CF3COOH's C bonded to 2 O and C", "eV": {"r²SCAN": -4.7, "RPBE": -4.53, "PBEsol": -4.39}, "initial-state_part_in_r²SCAN_eV": -0.58, "final-state_part_in_r²SCAN_eV": -4.12}], "in_r²SCAN": {"bader_charge_without_and_with_the_hole_e": [1.0, 0.06], "species'_gain_of_bader_electrons_with_the_hole": 0.77, "correction_for_the_hole's_images_already_included_eV": -0.01}}, {"line": "F 1s", "atom": "F3", "which_is": "F in CF3COOH, bonded to C", "atoms_like_it_with_itself": 3, "bond_lengths_ang": {"C": [1.34]}, "height_over_the_clean_face's_outermost_heavy_atom_ang": 3.4, "binding_energy_eV": {"r²SCAN": 687.78, "RPBE": 687.71, "PBEsol": 687.73}, "shifts": [{"from": "free CF3COOH's F bonded to C", "eV": {"r²SCAN": -2.05, "RPBE": -2.07, "PBEsol": -2.01}, "initial-state_part_in_r²SCAN_eV": -0.13, "final-state_part_in_r²SCAN_eV": -1.92}], "in_r²SCAN": {"bader_charge_without_and_with_the_hole_e": [-0.67, 0.04], "species'_gain_of_bader_electrons_with_the_hole": 0.42, "range_of_the_like_atoms'_initial-state_shifts_from_this_one_eV": [-0.03, 0.04], "correction_for_the_hole's_images_already_included_eV": -0.17}}, {"line": "O 1s", "atom": "O4", "which_is": "O in CF3COOH, bonded to H and C, and to Ru of the surface", "atoms_like_it_with_itself": 1, "bond_lengths_ang": {"H": [0.97], "C": [1.43], "surface Ru": [2.25]}, "height_over_the_clean_face's_outermost_heavy_atom_ang": 2.2, "binding_energy_eV": {"r²SCAN": 533.4, "RPBE": 533.35, "PBEsol": 533.46}, "shifts": [{"from": "free CF3COOH's O bonded to H and C", "eV": {"r²SCAN": -3.22, "RPBE": -3.23, "PBEsol": -3.06}, "initial-state_part_in_r²SCAN_eV": -0.03, "final-state_part_in_r²SCAN_eV": -3.19}], "in_r²SCAN": {"bader_charge_without_and_with_the_hole_e": [-1.18, -0.76], "species'_gain_of_bader_electrons_with_the_hole": 0.56, "correction_for_the_hole's_images_already_included_eV": -0.02}}, {"line": "C 1s", "atom": "C5", "which_is": "C in CF3COOH, bonded to 3 F and C", "atoms_like_it_with_itself": 1, "bond_lengths_ang": {"F": [1.33, 1.34, 1.36], "C": [1.52]}, "height_over_the_clean_face's_outermost_heavy_atom_ang": 3.2, "binding_energy_eV": {"r²SCAN": 291.74, "RPBE": 291.48, "PBEsol": 291.54}, "shifts": [{"from": "free CF3COOH's C bonded to 3 F and C", "eV": {"r²SCAN": -2.65, "RPBE": -2.66, "PBEsol": -2.58}, "initial-state_part_in_r²SCAN_eV": -0.25, "final-state_part_in_r²SCAN_eV": -2.4}], "in_r²SCAN": {"bader_charge_without_and_with_the_hole_e": [1.85, 0.85], "species'_gain_of_bader_electrons_with_the_hole": 0.59, "correction_for_the_hole's_images_already_included_eV": -0.09}}, {"line": "Ru 3d5/2", "atom": "Ru6", "which_is": "surface Ru bonded to 6 Al and 4 Ru, and to C and O of the species", "atoms_like_it_with_itself": 1, "bond_lengths_ang": {"Al": [2.54, 2.55, 2.58, 2.68, 2.72, 2.72], "Ru": [2.9, 2.97, 3.02, 3.04], "species C": [2.05], "species O": [2.23]}, "height_over_the_clean_face's_outermost_heavy_atom_ang": 0.1, "binding_energy_eV": {"r²SCAN": 279.2, "RPBE": 279.2, "PBEsol": 279.18}, "shifts": [{"from": "the substrate's own line", "eV": {"r²SCAN": 0.54, "RPBE": 0.5, "PBEsol": 0.5}, "initial-state_part_in_r²SCAN_eV": 0.51, "final-state_part_in_r²SCAN_eV": 0.03}], "in_r²SCAN": {"bader_charge_without_and_with_the_hole_e": [-1.19, -1.18], "correction_for_the_hole's_images_already_included_eV": 0.0}}, {"line": "Al 2p3/2", "atom": "Al7", "which_is": "surface Al bonded to 6 Ru and 2 Al, and to O of the species", "atoms_like_it_with_itself": 1, "bond_lengths_ang": {"Ru": [2.53, 2.58, 2.58, 2.6, 2.67, 2.68], "Al": [2.95, 2.95], "species O": [1.93]}, "height_over_the_clean_face's_outermost_heavy_atom_ang": 0.1, "binding_energy_eV": {"r²SCAN": 72.3, "RPBE": 72.36, "PBEsol": 72.33}, "shifts": [{"from": "the substrate's own line", "eV": {"r²SCAN": 0.68, "RPBE": 0.66, "PBEsol": 0.65}, "initial-state_part_in_r²SCAN_eV": 0.75, "final-state_part_in_r²SCAN_eV": -0.07}], "in_r²SCAN": {"bader_charge_without_and_with_the_hole_e": [1.94, 0.73], "correction_for_the_hole's_images_already_included_eV": 0.0}}, {"line": "Ru 3d5/2", "atom": "Ru8", "which_is": "surface Ru bonded to 6 Al and 4 Ru, and to O of the species", "atoms_like_it_with_itself": 1, "bond_lengths_ang": {"Al": [2.52, 2.57, 2.58, 2.61, 2.63, 2.67], "Ru": [2.9, 2.98, 2.99, 2.99], "species O": [2.25]}, "height_over_the_clean_face's_outermost_heavy_atom_ang": 0.0, "binding_energy_eV": {"r²SCAN": 278.65, "RPBE": 278.68, "PBEsol": 278.68}, "shifts": [{"from": "the substrate's own line", "eV": {"r²SCAN": -0.02, "RPBE": -0.02, "PBEsol": 0.0}, "initial-state_part_in_r²SCAN_eV": 0.11, "final-state_part_in_r²SCAN_eV": -0.13}], "in_r²SCAN": {"bader_charge_without_and_with_the_hole_e": [-1.52, -1.39], "correction_for_the_hole's_images_already_included_eV": 0.0}}], "agreement_of_the_functionals": {"shifts_whose_sign_they_agree_on": 7, "shifts_whose_sign_they_disagree_on": 0, "other_shifts_within_0.1_eV_of_zero_in_one_or_more": 1, "their_mean_span": "0.11 eV, or 5% of the shifts' mean size"}, "clean_face's_top_atoms'_binding_energies_in_r²SCAN_eV": ["Ru bonded to 6 Al and 4 Ru, 0.0 Å deep: 278.53", "Al bonded to 6 Ru and 4 Al, 0.0 Å deep: 71.71", "Al bonded to 8 Ru and 6 Al, 2.1 Å deep: 71.68", "Ru bonded to 8 Al and 6 Ru, 2.1 Å deep: 278.81"], "structure": {"about": "In Å, with z along the outward normal. The atoms with lines are numbered, and the rest of the species and the slab's nearest atoms follow.", "cell_ang": [[11.907, 0.0, 0.0], [-5.954, 8.42, 0.0], [0.0, 0.0, 21.0]], "atoms": ["O1 0.00 0.00 0.00", "C2 -0.24 -1.29 0.36", "F3 0.44 -3.00 1.84", "O4 -1.63 -1.58 0.54", "C5 0.50 -1.69 1.63", "Ru6 0.52 -1.55 -1.53", "Al7 -0.90 0.72 -1.54", "Ru8 -2.38 -1.50 -1.57", "F -0.08 -1.08 2.70", "F 1.78 -1.31 1.61", "H -2.00 -0.98 1.21", "Al -3.85 -3.55 -1.62", "Ru -2.40 2.76 -1.62", "Al -0.88 -3.66 -1.66", "Al 2.08 -3.56 -1.62", "Al -3.85 0.61 -1.61", "Ru 0.59 0.61 -3.65", "Al -0.90 -1.49 -3.69", "Ru 0.61 2.81 -1.65", "Ru -2.37 0.61 -3.69", "Al -3.88 -1.48 -3.71", "Al 2.11 -1.48 -3.73", "Al 2.12 0.65 -1.65", "Al -0.90 2.72 -3.72", "Ru 0.61 -3.57 -3.70", "Ru -2.38 -3.57 -3.71", "Ru -5.37 -1.47 -1.61", "Ru 3.56 -1.45 -1.62"]}, "run_times": ["the ground state of a slab in VASP, in PBEsol and then RPBE and then r²SCAN (72 atoms): 768 s on 16 vCPUs (AMD EPYC).", "a core hole of a slab in VASP, in PBEsol and then RPBE and then r²SCAN, 8 runs (72 atoms): 668 to 1,672 s each on 16 vCPUs (AMD EPYC, Intel Xeon)."]}